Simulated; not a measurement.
{"formula": "TlBr2", "space_group": "Pnna", "property": "large polarons", "method": {"name": "r²SCAN+rVV10, by Fröhlich's model and Feynman's solution of it, from the band masses, the Born charges and the vibrations at Γ, with the response to a field in r²SCAN", "program": "dft", "known_error": "In our tests on six simple semiconductors and halides, the electrons' coupling lay within 20% of the value that follows from measurements in five (listed by Devreese, arXiv:cond-mat/0004497) and was half of it in CuCl (whose measured phonon we took from memory), and holes, edges of d or f bands and compounds of Pb, Bi or Po weren't tested."}, "notes": ["Spin–orbit coupling is left out. Where an edge is made of the levels of Tl or Br, other than s levels, it can change that carrier's mass severalfold, and the other values change with the mass.", "Masses are in electron masses, at the polar phonons' energy from each band edge, and α is the Fröhlich coupling. The model leaves out short-range forces, which can trap a carrier whatever its α.", "The remaining notes are on the crystal's structure and ground state.", "The gap of a halide in r²SCAN+rVV10 is typically 25 to 35% too narrow, by our tests."], "caution": "Some of these results are doubtful; see the notes after them.", "values": {"electron_frohlich_coupling": null, "electron_polaron_binding_meV": null, "electron_polaron_mass_m_e": null, "hole_frohlich_coupling": null, "hole_polaron_binding_meV": null, "hole_polaron_mass_m_e": null, "mean_longitudinal_polar_phonon_meV": null}, "structure": {"cell": {"a": 7.986, "b": 10.144, "c": 10.429}, "sites": [["Tl", "4c", 0.25, 0, 0.1779], ["Tl", "4d", 0.676, 0.25, 0.25], ["Br", "8e", -0.0055, 0.0503, 0.3248], ["Br", "8e", 0.1432, 0.6956, 0.4599]], "relaxed_in": "r²SCAN+rVV10", "starting_structure": "a measured one from the Crystallography Open Database"}, "ground_state": {"method": "r²SCAN+rVV10", "program": "dft", "energy_above_hull_meV_per_atom": 1, "magnetic_order": "none"}, "notes_on_the_results": {"notes": ["A polar vibration is so soft that the coupling depends on small errors in the forces. The lowest polar one lies at 25 cm⁻¹, and its kinetic energy is 61% Br and 39% Tl. Adding (2.5 meV)² to the square of each vibration's energy changes the coupling by more than our limit of 8%.", "ε∞ is 4.32 and ε₀ is 11.0, and 1/ε∞ − 1/ε₀, as a mean over directions, is 0.140. The longitudinal polar modes that screen most lie between 4 and 25 meV. One mean stands for them only roughly. Of all this, only ε∞ counts as a value.", "Electrons, at Γ: the conductivity mass is 0.59, and α uses ⟨√m⟩² = 0.60. Summed over the polar modes, α is 4.01, and with a mean phonon of 11 meV the length √(ħ/2mω) is 24.4 Å. The polaron is bound by 45.7 meV, and its mass is 1.5. None of these numbers for the electrons counts as a value, since they rest on that soft vibration.", "Holes, at Γ: the conductivity mass is 1.6, and α uses ⟨√m⟩² = 2.1. Summed over the polar modes, α is 7.73, and with a mean phonon of 11 meV the length √(ħ/2mω) is 12.9 Å. The polaron is bound by 98.9 meV, and its mass is 200. With the band's anisotropy, the coupling is taken to add to the polaron's mass as α = 10.15 would in a round band. By direction and band, the masses run from about 0.72 to 8.0 or more, so one mass stands for them only roughly. The polaron's binding and mass are unsure, since so strongly coupled a carrier may well trap itself and hop, which a large polaron's model doesn't describe. None of these numbers for the holes counts as a value, since they rest on that soft vibration.", "The lowest vibration at Γ, at 18 cm⁻¹, is too near zero to tell whether the crystal would distort."]}, "run_times": {"this_property": ["r²SCAN+rVV10 finite-difference Γ-point phonons with their ground state (24 atoms, 24 k-points): 2.8 min on 16 vCPUs (AMD EPYC).", "r²SCAN DFPT permittivity and Born charges with their ground state (24 atoms, 24 k-points, further k-points of its own for the field's response): 36 s on 16 vCPUs (AMD EPYC).", "r²SCAN+rVV10 single point with band energies (24 atoms, 3×3×3 k-mesh, bands at 56 k-points): 22 s on 16 vCPUs (AMD EPYC).", "Together these used 60 vCPU-minutes."]}}